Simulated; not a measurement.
{"formula": "PbNp(PO4)2", "space_group": "R-3", "property": "Mössbauer parameters", "of": {"nucleus": "237Np"}, "method": {"name": "r²SCAN", "program": "dft", "known_error": "In our tests its isomer shifts missed 6 measured ones by 6 mm/s on average, of a range of 92."}, "notes": ["The parameters are for atoms at rest. They are calculated with harder PAW data than usual. Velocities are for the γ ray of 59.54 keV. They are calculated without the U, on the structure and in the magnetic order that r²SCAN+U gave. The coupling is eQVzz, for the ground level's tabulated quadrupole moment Q of +3886 mb (Stone, IAEA, INDC(NDS)-0833, 2021).", "The isomer shift is against NpAl₂, from the density at the nucleus by a straight line that is fitted to the measured shifts of 6 sites. So few sites, of which only one is in a metal, make the known error itself unsure. The one of Np(VI) was missed by 16 mm/s when it was left out of the fit. We haven't compared this nucleus's calculated couplings with measured ones.", "Spin–orbit coupling is left out, which can move the gradients at and beside Pb and Np. In our tests it moved some heavy elements' by next to nothing, and Bi's in Bi₂Se₃ by over half.", "The gradients are those of the magnetic state, whose order, uneven filling of the orbitals or slight distortion can give a site a gradient or an asymmetry that the structure's symmetry forbids.", "The remaining notes are on the crystal's structure and ground state.", "The ground state's moments on neptunium are the spins alone, without the orbital moments that spin–orbit coupling brings. The real moments on neptunium, and their order, may be quite different, or they may vanish.", "r²SCAN+U can choose the wrong magnetic order, or give one to a crystal that really has none."], "caution": "The crystal's structure or ground state is in some doubt; see the notes after the results.", "values": {"sites": {"Np": {"isomer_shift_mm_per_s": -7, "quadrupole_coupling_mm_per_s": null}}}, "structure": {"cell": {"a": 4.968, "c": 22.278}, "sites": [["Pb", "3a", 0, 0, 0], ["Np", "3b", 0, 0, 0.5], ["P", "6c", 0, 0, 0.2528], ["O", "6c", 0, 0, 0.3206], ["O", "18f", -0.0082, 0.2879, 0.2282]], "relaxed_in": "r²SCAN+U (U = 1 eV on Np)", "starting_structure": "a calculated one from the Alexandria database"}, "ground_state": {"method": "r²SCAN+U", "program": "dft", "energy_above_hull_meV_per_atom": 18, "magnetic_order": "ferromagnetic", "kind_of_order_is_decided_in_this_method": false}, "notes_on_the_results": {"notes": ["At Np the calculation gives a quadrupole coupling eQVzz of −46.08 mm/s, from Vzz = −23.6 along c and η = 0, with Vzz in 10²¹ V/m².", "No quadrupole coupling is given as a value, since the f shell may be partly filled, and this calculation can't be relied on for which of its orbitals are filled.", "No hyperfine field is given, since at Np it usually comes mostly from the 5f electrons' orbital moment, which needs spin–orbit coupling.", "The remaining notes are on the crystal's structure and ground state.", "The magnetic order is undecided, since the lowest states are too close to rank with confidence.", "The gap depends on the order: in r²SCAN+U and on the same k-points, another state, with opposed spins and no net moment, has a gap that is 0.07 eV wider.", "The electrons with a U may settle in several states, and this is the lowest that a search found in this cell."]}, "run_times": {"this_property": ["r²SCAN single point (12 atoms, 64 k-points, spin-polarised): 22 s on 4 vCPUs (Intel Xeon).", "r²SCAN single point (12 atoms, 256 k-points, spin-polarised): 49 s on 16 vCPUs (Intel Xeon).", "r²SCAN single point with electric field gradients (12 atoms, 256 k-points, spin-polarised, 800 eV cutoff): 36 s on 16 vCPUs (Intel Xeon).", "Together these used 24 vCPU-minutes."]}}